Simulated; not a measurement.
{"title": "The residual resistivity of Mo (bcc) with Ag on sites of Mo, 3.0 for each 100 of all its sites", "composition, at.%": {"Mo": 97.0, "Ag": 3.0}, "the perfect crystal": "Mo (bcc), Im-3m (229)", "series": ["The residual resistivity of Mo (bcc) with Ag on sites of Mo", "The residual resistivity of Mo (bcc) with defects, about 3 for each 100 of all the crystal's sites", "The residual resistivity of metals with Ag on sites of the host, about 3 for each 100 of all the crystal's sites"], "method": "The Kubo–Greenwood formula, summed by our own script on the levels and velocities of plane-wave PAW DFT in VASP 6.6.1, in r²SCAN, PBEsol and LDA, all on structures that PBEsol relaxed at 400 eV on 2×2×2 k-points. Each method has one self-consistent run on each cell, on 8 other inequivalent k-points, at 400 eV, with a Gaussian smearing of 0.1 eV and the PBE PAW datasets Mo and Ag. The runs have no spin, and no moments were tried. A periodic cell conducts perfectly by itself, so each one's conductivity, as a mean over directions, was summed with an added scattering rate η of 0.1 to 0.5 eV (a Lorentzian's half width), and fitted to 1/(ρ + aη) + cη. The result is the cells' mean ρ, and the extrapolation is our own. The atoms are at rest, so it leaves out phonons, as well as grain boundaries, surfaces, spin–orbit coupling and localisation beyond the cell.", "structures found by": "Three supercells of different shapes each had 200 Mo sites. In each, 6 random Mo atoms were replaced by Ag. Each cell was shaken and relaxed on the learned potential PET-MAD, and PBEsol then relaxed its atoms and its cell. The disorder is frozen in, and wasn't annealed. We didn't calculate whether the crystal would hold so much, or would hold it in this form, so a real film may instead have other defects, clusters or a second phase.", "our tests": "We compared about 680 of our results with about 3 defects for each 100 sites, in PBEsol, with the dilute limit by another method and program, which they needn't match exactly. In hosts with ample carriers, about 530 defects with no spin gave a median of 0.99 times that limit, with four fifths between 0.78 and 1.22 times, and all between 0.3 and 2.5. Another 70 weak scatterers, whose limit is under 5 µΩ·cm, gave 0.8 to 2.3 times, and 34 that were run with spin 0.2 to 1.9. In semimetals and other hosts with few carriers, 46 gave 0.1 to 3.3 times. That leaves out the cases that we call unresolved and ten whose guests lay in another place, and no larger amount was compared. The functionals share these errors, so their spread is no bound on them.", "lab check": "This method narrowly passed its lab check on crystals. r²SCAN (or PBEsol, for three with moments) was off by a factor of 1.32 on average, where our limit for passing is 1.35, against the measured residual resistivities of 21 crystals with 2 to 26% of vacancies or solutes. It gave 0.6 to 1.3 times the measured value, but 3.5 times for one nitride whose perfect crystal is unstable. It put in the right order all ten pairs that differ only in amount, and whose measured values differ by over 20%. None had interstitials or exchanged atoms, and none was of NiAl, TiN, Ru, Mo, Rh or Ir.", "results": {"r²SCAN": {"the residual resistivity, in µΩ·cm": 20.9, "the same from each cell alone, µΩ·cm": [21.3, 19.5, 22.0], "the same from η of 0.2 to 0.6 eV, µΩ·cm": 22.7, "the same for the perfect crystal, which should give zero, µΩ·cm": 0.1, "states at the Fermi level, per eV and atom": 0.54, "the perfect crystal's states there": 0.52}, "PBEsol": {"the residual resistivity, in µΩ·cm": 21.5, "the same from each cell alone, µΩ·cm": [22.2, 19.3, 22.9], "the same from η of 0.2 to 0.6 eV, µΩ·cm": 23.0, "the same for the perfect crystal, which should give zero, µΩ·cm": 0.1, "states at the Fermi level, per eV and atom": 0.59, "the perfect crystal's states there": 0.57}, "LDA": {"the residual resistivity, in µΩ·cm": 21.5, "the same from each cell alone, µΩ·cm": [22.6, 18.8, 23.3], "the same from η of 0.2 to 0.6 eV, µΩ·cm": 23.1, "the same for the perfect crystal, which should give zero, µΩ·cm": 0.1, "states at the Fermi level, per eV and atom": 0.59, "the perfect crystal's states there": 0.57}}, "the methods' range, as % of their mean": 3, "the resistivity over the number of defects for each 100 of all the sites, µΩ·cm": {"r²SCAN": 7.0, "PBEsol": 7.2, "LDA": 7.2}, "each element's rough share of the states at the Fermi level within the atoms' spheres, in r²SCAN, %": {"Mo": 98, "Ag": 2}, "the relaxed cells, in PBEsol": {"density, g/cm³": 10.5, "the perfect crystal's density, g/cm³": 10.5, "swelling over the perfect crystal with as many sites, % by volume (unsure by 0.5 points or more)": 0.2, "the largest principal strain of any cell against the perfect crystal, at equal volumes, % (unsure by up to 2 points)": 0.1, "rms move of the atoms from their sites, Å": 0.04, "shortest and typical distance from an atom of the first element to the nearest of the second, Å": {"Ag–Ag": [2.7, 5.31], "Ag–Mo": [2.72, 2.76], "Mo–Mo": [2.6, 2.68]}}, "the first cell": {"vectors, Å": [[-3.13, -6.253, -12.498], [3.134, -12.487, 6.239], [-14.062, -1.552, 4.675]], "atoms, Å": [["Mo", -9.42, -18.72, -3.11], ["Mo", -7.81, -17.2, -4.72], ["Mo", -6.26, -15.63, -6.25], ["Mo", -6.21, -18.71, -3.1], ["Mo", -4.68, -17.17, -4.69], ["Mo", -3.13, -15.62, -6.26], ["Mo", -1.57, -14.06, -7.82], ["Mo", -1.56, -17.18, -4.7], ["Mo", -14.07, -14.04, -4.7], ["Mo", -12.51, -12.48, -6.25], ["Mo", -14.07, -17.17, -1.58], ["Mo", -12.5, -15.61, -3.15], ["Mo", -10.94, -14.05, -4.71], ["Mo", -9.4, -12.53, -6.29], ["Mo", -7.8, -10.93, -7.77], ["Mo", -6.25, -9.37, -9.39], ["Mo", -4.71, -7.81, -10.93], ["Mo", -12.51, -18.73, -0.01], ["Mo", -10.97, -17.19, -1.61], ["Mo", -9.37, -15.62, -3.11], ["Mo", -7.81, -14.03, -4.7], ["Mo", -6.21, -12.54, -6.29], ["Mo", -4.68, -10.94, -7.82], ["Mo", -3.12, -9.38, -9.37], ["Mo", -7.77, -17.19, -1.61], ["Mo", -6.25, -15.61, -3.14], ["Mo", -4.68, -14.06, -4.7], ["Mo", -3.11, -12.49, -6.25], ["Mo", -1.56, -10.93, -7.83], ["Mo", -4.67, -17.17, -1.57], ["Mo", -3.13, -15.61, -3.14], ["Mo", -1.55, -14.05, -4.69], ["Mo", 0.0, -15.61, -3.14], ["Mo", -15.63, -9.37, -6.25], ["Mo", -14.09, -7.76, -7.79], ["Mo", -14.05, -10.92, -4.69], ["Mo", -12.5, -9.34, -6.29], ["Mo", -10.9, -7.77, -7.81], ["Mo", -14.06, -14.05, -1.58], ["Mo", -12.51, -12.48, -3.14], ["Mo", -10.9, -10.93, -4.69], ["Mo", -9.41, -9.32, -6.28], ["Mo", -7.8, -7.8, -7.82], ["Mo", -6.25, -6.25, -9.37], ["Mo", -12.46, -15.61, -0.02], ["Mo", -10.97, -14.02, -1.61], ["Mo", -9.41, -12.52, -3.1], ["Mo", -6.22, -9.33, -6.3], ["Mo", -4.68, -7.81, -7.82], ["Mo", -3.12, -6.25, -9.38], ["Mo", -10.97, -17.21, 1.58], ["Mo", -7.78, -14.02, -1.61], ["Mo", -6.21, -12.51, -3.11], ["Mo", -4.72, -10.93, -4.68], ["Mo", -3.12, -9.38, -6.25], ["Mo", -1.57, -7.81, -7.81], ["Mo", -7.77, -17.21, 1.58], ["Mo", -6.28, -15.61, -0.02], ["Mo", -4.67, -14.06, -1.57], ["Mo", -3.12, -12.49, -3.14], ["Mo", -1.57, -10.93, -4.7], ["Mo", -3.12, -15.62, -0.01], ["Mo", -1.55, -14.06, -1.58], ["Mo", -0.01, -12.49, -3.14], ["Mo", 0.01, -15.61, -0.01], ["Mo", -14.06, -7.81, -4.7], ["Mo", -12.5, -6.2, -6.24], ["Mo", -14.06, -10.93, -1.57], ["Mo", -12.51, -9.37, -3.15], ["Mo", -10.95, -7.81, -4.7], ["Mo", -9.37, -6.24, -6.24], ["Mo", -12.5, -12.48, -0.01], ["Mo", -10.94, -10.92, -1.57], ["Mo", -9.41, -9.33, -3.1], ["Mo", -7.81, -7.84, -4.69], ["Mo", -6.26, -6.24, -6.25], ["Mo", -4.69, -4.69, -7.81], ["Mo", -12.5, -15.6, 3.11], ["Mo", -10.97, -14.01, 1.58], ["Mo", -9.38, -12.52, -0.01], ["Mo", -7.81, -10.92, -1.62], ["Mo", -6.21, -9.34, -3.11], ["Mo", -4.68, -7.8, -4.7], ["Mo", -3.13, -6.25, -6.25], ["Mo", -9.37, -15.61, 3.07], ["Mo", -7.77, -14.01, 1.58], ["Mo", -6.28, -12.51, -0.04], ["Mo", -4.68, -10.93, -1.53], ["Mo", -3.12, -9.37, -3.14], ["Mo", -1.57, -7.82, -4.69], ["Mo", -6.23, -15.61, 3.11], ["Mo", -4.67, -14.01, 1.56], ["Mo", -3.09, -12.52, -0.05], ["Mo", -1.55, -10.93, -1.58], ["Mo", -14.06, -10.93, 1.55], ["Mo", -1.55, -14.05, 1.55], ["Mo", 0.01, -12.49, -0.01], ["Mo", 1.56, -14.04, 1.55], ["Mo", -15.64, -6.25, -3.14], ["Mo", -14.06, -7.8, -1.59], ["Mo", -12.5, -6.25, -3.11], ["Mo", -12.5, -9.37, -0.02], ["Mo", -10.94, -7.79, -1.58], ["Mo", -9.37, -6.24, -3.13], ["Mo", -7.8, -4.68, -4.7], ["Mo", -12.5, -12.46, 3.11], ["Mo", -10.92, -10.92, 1.55], ["Mo", -9.37, -9.39, -0.01], ["Mo", -7.82, -7.8, -1.57], ["Mo", -6.25, -6.24, -3.13], ["Mo", -4.69, -4.68, -4.69], ["Mo", -10.93, -14.05, 4.67], ["Mo", -9.38, -12.48, 3.11], ["Mo", -7.78, -10.92, 1.54], ["Mo", -6.29, -9.33, -0.04], ["Mo", -4.68, -7.8, -1.57], ["Mo", -3.13, -6.25, -3.13], ["Mo", -1.57, -4.69, -4.7], ["Mo", -9.38, -15.6, 6.21], ["Mo", -7.82, -14.06, 4.67], ["Mo", -6.27, -12.52, 3.15], ["Mo", -3.09, -9.33, -0.05], ["Mo", -1.56, -7.81, -1.57], ["Mo", -4.68, -14.05, 4.71], ["Mo", -3.09, -12.53, 3.15], ["Mo", -1.6, -10.93, 1.56], ["Mo", 0.01, -9.37, -0.01], ["Mo", -1.55, -14.05, 4.68], ["Mo", 0.01, -12.49, 3.12], ["Mo", 1.55, -10.93, 1.55], ["Mo", -14.06, -4.68, -1.57], ["Mo", -14.1, -7.83, 1.51], ["Mo", -12.51, -6.25, 0.02], ["Mo", -10.95, -4.68, -1.59], ["Mo", -12.5, -9.32, 3.11], ["Mo", -10.89, -7.84, 1.51], ["Mo", -9.37, -6.26, -0.02], ["Mo", -7.82, -4.69, -1.58], ["Mo", -6.26, -3.13, -3.13], ["Mo", -10.94, -10.93, 4.66], ["Mo", -9.38, -9.35, 3.11], ["Mo", -7.81, -7.79, 1.56], ["Mo", -6.24, -6.25, -0.01], ["Mo", -4.67, -4.69, -1.57], ["Mo", -3.13, -3.13, -3.12], ["Mo", -10.93, -14.04, 7.79], ["Mo", -9.38, -12.47, 6.23], ["Mo", -7.82, -10.91, 4.67], ["Mo", -6.28, -9.33, 3.16], ["Mo", -4.68, -7.84, 1.55], ["Mo", -3.13, -6.23, 0.0], ["Mo", -1.52, -4.68, -1.57], ["Mo", -7.83, -13.99, 7.75], ["Mo", -6.28, -12.45, 6.21], ["Mo", -4.68, -10.92, 4.63], ["Mo", -3.09, -9.33, 3.16], ["Mo", -1.56, -7.81, 1.56], ["Mo", -0.03, -6.28, 0.03], ["Mo", -3.09, -12.45, 6.21], ["Mo", -1.55, -10.92, 4.68], ["Mo", 0.02, -9.37, 3.11], ["Mo", 0.01, -12.49, 6.24], ["Mo", 1.57, -10.93, 4.67], ["Mo", -14.1, -4.64, 1.51], ["Mo", -10.93, -4.67, 1.44], ["Mo", -9.41, -3.15, -0.03], ["Mo", -12.49, -9.36, 6.24], ["Mo", -10.89, -7.83, 4.71], ["Mo", -9.41, -6.2, 3.11], ["Mo", -7.76, -4.7, 1.51], ["Mo", -6.22, -3.16, -0.04], ["Mo", -10.92, -10.92, 7.79], ["Mo", -9.36, -9.36, 6.24], ["Mo", -7.81, -7.8, 4.67], ["Mo", -6.26, -6.25, 3.1], ["Mo", -4.67, -4.7, 1.57], ["Mo", -3.13, -3.12, 0.0], ["Mo", -1.56, -1.56, -1.56], ["Mo", -9.39, -12.5, 9.34], ["Mo", -7.8, -10.91, 7.8], ["Mo", -6.24, -9.36, 6.26], ["Mo", -4.68, -7.8, 4.67], ["Mo", -3.13, -6.23, 3.11], ["Mo", -1.56, -4.68, 1.56], ["Mo", -0.03, -3.08, 0.03], ["Mo", -1.54, -7.8, 4.68], ["Mo", 0.0, -6.24, 3.13], ["Mo", -12.46, -3.16, 3.11], ["Mo", -12.51, -6.24, 6.2], ["Mo", -10.93, -4.67, 4.77], ["Mo", -7.77, -4.72, 4.7], ["Mo", -6.23, -3.16, 3.15], ["Mo", -4.72, -1.56, 1.56], ["Mo", -10.93, -14.03, 10.91], ["Ag", -7.81, -10.93, -4.71], ["Ag", -9.38, -15.6, -0.01], ["Ag", -4.68, -10.92, 1.55], ["Ag", -12.49, -6.24, 3.11], ["Ag", -9.38, -3.12, 3.11], ["Ag", -7.81, -1.55, 1.56]]}, "run_times": ["relaxations with the learned potential PET-MAD, and not DFT, 4 runs (200 atoms): 27 to 41 s each on 4 vCPUs (AMD EPYC).", "PBEsol relaxation, in VASP, 8 runs (200 atoms): 331 to 1,470 s each on 32 vCPUs (AMD EPYC, Intel Xeon).", "r²SCAN single point with optical matrix elements, in VASP, 6 runs (200 atoms): 2,178 to 2,866 s each on 32 vCPUs (AMD EPYC, Intel Xeon).", "PBEsol single point with optical matrix elements, in VASP, 6 runs (200 atoms): 1,168 to 2,772 s each on 32 vCPUs (AMD EPYC).", "LDA single point with optical matrix elements, in VASP, 6 runs (200 atoms): 1,130 to 3,705 s each on 32 vCPUs (AMD EPYC, Intel Xeon)."]}